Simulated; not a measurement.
{"formula": "Mg4Pd2PtAg", "space_group": "R-3m", "property": "orbital make-up of the electronic states", "method": {"name": "r²SCAN, with Löwdin's projections of the states", "program": "our DFT code", "known_error": "In our tests on 61 crystals, our DFT code and VASP agreed within 0.05 eV on a centre and 1 point on a share nine times in ten, but another choice of orbitals often changes a share by 10 to 60% of itself, and typically moves a centre by 0.1 eV, or by 0.3 for an early metal's d and 0.7 for a metal's p."}, "notes": ["Our DFT code projects the states on free atoms' orbitals, made orthogonal by Löwdin's method, and our own script averages over energy, so counts and shares are approximate.", "A shell's centre is the mean energy of the middle 80% of its filled states, over all its element's atoms, and its marks are the means around their 10% and 90% points. Its count includes its share of the bonds, so a formally empty shell has one too.", "Energies are from the Fermi level, and states are counted down to −12 eV. A shell may have gaps between its marks, so its centre is a mean and needn't be a level. Weight in a distant band can pull a mark far out, and the centre too.", "Densities of states are of both spins, and are converged to about 5%, except beside narrow peaks and in dips. Those at the Fermi level are averaged over about 0.1 eV, so beside a steep edge they take in its tail.", "These states are calculated without spin–orbit coupling, which would split Pt 5d."], "caution": "Some of these results are doubtful; see the notes after them.", "structure": {"cell": {"a": 4.503, "c": 22.111}, "sites": [["Mg", "6c", 0, 0, 0.1218], ["Mg", "6c", 0, 0, 0.3719], ["Pd", "6c", 0, 0, 0.2484], ["Pt", "3a", 0, 0, 0], ["Ag", "3b", 0, 0, 0.5]], "relaxed_in": "r²SCAN", "starting_structure": "a calculated one from the Alexandria database"}, "values": {"filled_shells": {"Pd 4d": {"electrons_per_atom": 9.7, "centre_eV": -3.1, "lower_mark_eV": -4.4, "upper_mark_eV": -2.1}, "Pt 5d": {"electrons_per_atom": 9.5, "centre_eV": -3.26, "lower_mark_eV": -4.4, "upper_mark_eV": -2.0}, "Ag 4d": {"electrons_per_atom": 9.9, "centre_eV": -5.57, "lower_mark_eV": -5.9, "upper_mark_eV": -4.4}}, "states_at_the_fermi_level_per_eV_per_atom": 0.31, "mean_states_per_eV_per_atom_in_ranges_from_the_fermi_level": {"−1.5 to 0 eV": 0.28, "−0.3 to 0 eV": 0.33, "0 to 0.3 eV": 0.33, "0 to 1.5 eV": 0.28}, "shares_at_the_fermi_level_percent": {"Pd 4d": 13, "Pt 5d": 8, "Ag 4d": 2, "the rest": 77}, "states_at_the_fermi_level_per_eV_per_atom_of_its_element": {"Pd 4d": 0.16, "Pt 5d": 0.21, "Ag 4d": 0.039}}, "ground_state": {"method": "r²SCAN", "program": "our DFT code", "energy_above_hull_meV_per_atom": 13, "magnetic_order": "none"}, "notes_on_the_results": {"notes": ["Within 1.5 eV of the Fermi level the density of states, per eV and atom and averaged over about 0.1 eV, is highest (0.38) at −0.60 eV. Within 1.5 eV of the Fermi level it is lowest (0.20) at −0.90 eV.", "The rest of the states lies in shells that aren't named, such as most elements' outer s, or in no orbital, as between the atoms. At the Fermi level it is so large that the named shells are a poor description. Most metals' empty p shells aren't projected on, so their neighbours' counts and shares take in part of that weight."]}, "run_times": {"this_property": ["Our DFT code, r²SCAN single point with density of states (8 atoms, 9×9×9 k-mesh, 17×17×17 k-mesh for the density of states): 20 s on 16 vCPUs (AMD EPYC)."]}}